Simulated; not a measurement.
{"material": "ScIn₃ on AlGaSb₂(110)", "family": "metallic compounds on III–V and II–VI semiconductors", "design": {"semiconductor": "AlGaSb2", "face": "(110)", "contact": "ScIn3"}, "name": "ScIn₃ on AlGaSb₂(110)", "semiconductor": "AlGaSb2", "semiconductor_face": "(110)", "contact": "ScIn3", "contact_structure": "relaxed from COD 1539387", "contact_space_group": "Pm-3m", "spin": "none, so any magnetic order is left out", "terminating_element": null, "segregated_element": null, "method": "Periodic cells of alternating semiconductor and contact, each with two interfaces and its own orientation of the contact, which takes the strain. The learned potential PET-MAD chose each cell's endings and arrangement. Our DFT code then relaxed all but the semiconductor's middle in r²SCAN (PAW, 480 eV). A barrier joins r²SCAN's Fermi level to the bulk's HSE06 band edges through the electrostatic potential in that middle, with spin–orbit coupling in the valence edge. It and the interface energy are means of the cell's two interfaces. The interface energy is against the bulk semiconductor and the strained contact, whose strain energy is the learned potential's, at the chemical potentials given, which are in the middle of any range that is left free, and against the pure element for any added atoms. That with no reservoir has each cell at the potentials that favour it least, of those that the two crystals allow with the difference between the two mixed elements held as given. A relaxation has settled once its forces are under 0.12 eV/Å and the next step promises under 0.03 eV, or once they are under 0.35 eV/Å and two steps have gained under 0.03 eV.", "check_against_measurements": {"summary": "This method failed its comparison with measurements on such contacts. Against 47 published barriers of cleanly laid contacts on III–V crystals, nearly all pure metals and two on an antimony-covered face, it was 0.30 eV off (root mean square), and 0.19 eV too low on average. The difference between two contacts on one crystal was 0.22 eV off, which is worse than the 0.17 eV of predicting none, though the difference between two semiconductors under one metal did beat that. These compounds, the ordered alloys and interface energies are unchecked. So these values are this method's, and aren't known to be a real contact's.", "properties": {}}, "notes": ["every interface is clean and at 0 K; the search lets the outer 3 to 4 Å of each crystal mix, which for a reactive metal can take up most or all of the contact, as that may be only 11 Å thick", "the search is short and can miss the lowest arrangement, and the barriers have no image lowering or band bending", "the k-mesh is shifted to leave out the zone's centre, so states at a band's very edge aren't sampled; a negative barrier means that the Fermi level lies in the band, and its size is rough", "VASP supplied the band edges' small steps from the k-mesh to the true extrema, and the spin–orbit shift", "the two mixed elements' chemical potentials differ as the energies of formation of AlSb and GaSb do, or as nearly as the contact allows", "AlGaSb₂ is an ordered crystal, which stands for the alloy with equal parts", "a parent compound's calculated gap is 0.2 to 0.4 eV too narrow, so this crystal's is probably narrower than the real alloy's"], "caution": "Some of these results are doubtful; see the notes after them.", "electron_barrier_eV": 0.28, "hole_barrier_eV": 0.57, "hse06_band_gap_eV": 0.85, "interface_energy_J_per_m2": 0.23, "interface_energy_with_no_reservoir_J_per_m2": 0.7, "values_are": "means over the cells", "cells_without_a_result": 0, "barrier_standard_error_eV": 0.1, "barrier_standard_error_is": "from the difference between a cell's two interfaces", "chemical_potentials_against_the_elements_eV": {"Al": -0.3, "Ga": -0.23, "Sb": -0.23, "Sc": -0.81, "In": -0.27}, "cells": [{"contact_face": "(110)", "contact_strains_percent": [-2.9, -3.1], "area_angstrom2": 53.6, "formula": "Al12Ga13In25Sb26Sc13", "electron_barrier_eV": 0.27, "hole_barrier_eV": 0.58, "interface_energy_J_per_m2": -0.0, "rough_electron_barriers_at_the_semiconductors_upper_and_lower_faces_from_the_field_in_its_middle_eV": [0.55, 0.0], "k_mesh": [4, 4, 1], "largest_force_eV_per_angstrom": 0.041, "relaxation_settled": true, "thickest_mixed_layer_angstrom": 2.0, "contact_atoms": 38, "contact_atoms_over_3.6_angstrom_from_the_semiconductors": 24, "structure_from_the_learned_potential": {"lattice_angstrom": [[4.358, 6.152, 0.0], [-4.358, 6.152, 0.0], [-4.278, 0.099, 43.499]], "species": ["In", "In", "Sc", "Sc", "In", "In", "In", "In", "Ga", "Sc", "In", "Sc", "Sc", "Sc", "Sb", "Sb", "Ga", "Sb", "Sb", "Al", "Al", "Ga", "Ga", "Sb", "Sb", "Sb", "Al", "Sb", "Al", "Ga", "Sb", "Ga", "Sb", "Sb", "Al", "Sb", "Al", "Ga", "Sb", "Ga", "Sb", "Sb", "Al", "Sb", "Al", "Ga", "Sb", "Ga", "Sb", "Al", "Sb", "Al", "Sb", "Sb", "Ga", "Sb", "Ga", "Al", "Sb", "Al", "Sb", "Ga", "Sb", "Sb", "Sc", "Sc", "In", "Sc", "In", "In", "In", "In", "In", "Sc", "Sc", "In", "In", "In", "In", "In", "In", "Sc", "Sc", "In", "In", "In", "In", "In", "In"], "cartesian_positions_angstrom": [[0.0, 7.832, -17.418], [0.001, 1.665, -17.375], [-0.001, 10.904, -17.484], [0.004, 4.758, -17.472], [-2.16, 3.235, -15.711], [2.164, 3.234, -15.711], [2.133, 6.245, -15.662], [-2.135, 6.244, -15.663], [-0.002, 10.901, -14.535], [0.004, 8.0, -14.163], [0.004, 4.611, -14.14], [0.001, 1.508, -14.117], [-2.557, 4.718, -12.474], [2.562, 4.719, -12.463], [2.229, 7.813, -12.025], [-2.224, 7.811, -12.028], [0.005, 6.248, -11.888], [0.01, 10.868, -9.988], [0.011, 4.6, -9.788], [2.116, 9.189, -9.758], [-2.095, 9.187, -9.759], [0.004, 12.274, -7.674], [0.004, 6.163, -7.604], [2.193, 7.668, -7.608], [-2.183, 7.668, -7.609], [0.0, 10.772, -5.448], [2.179, 3.076, -5.448], [0.0, 4.62, -5.448], [-2.179, 3.076, -5.448], [4.358, 6.152, -3.269], [-2.179, 7.684, -3.269], [0.0, 6.152, -3.269], [2.179, 7.684, -3.269], [0.0, 10.772, -1.09], [2.179, 3.076, -1.09], [0.0, 4.62, -1.09], [-2.179, 3.076, -1.09], [4.358, 6.152, 1.09], [-2.179, 7.684, 1.09], [0.0, 6.152, 1.09], [2.179, 7.684, 1.09], [0.0, 10.772, 3.269], [2.179, 3.076, 3.269], [0.0, 4.62, 3.269], [-2.179, 3.076, 3.269], [4.358, 6.152, 5.448], [-2.179, 7.684, 5.448], [0.0, 6.152, 5.448], [2.179, 7.684, 5.448], [2.181, 9.228, 7.609], [0.004, 10.763, 7.622], [-2.187, 9.236, 7.62], [-0.009, 4.623, 7.65], [2.146, 7.625, 9.739], [-4.33, 6.175, 9.782], [-2.176, 7.73, 9.82], [-0.061, 6.106, 9.884], [-2.052, 3.042, 11.847], [0.017, 10.728, 11.936], [2.1, 3.083, 12.033], [0.007, 4.736, 12.162], [4.252, 6.268, 13.985], [2.121, 7.852, 14.162], [-2.132, 7.727, 14.197], [-1.973, 4.719, 14.379], [0.041, 7.856, 16.234], [0.267, 4.838, 16.26], [0.063, 1.804, 16.287], [0.003, 10.917, 16.338], [-2.081, 3.348, 17.829], [-2.099, 6.315, 17.842], [2.261, 6.386, 17.884], [2.254, 3.298, 17.882], [0.082, 11.013, 19.611], [0.077, 4.851, 19.648], [0.084, 7.936, 19.525], [0.082, 1.776, 19.567], [2.257, 6.403, 21.177], [-2.098, 6.402, 21.177], [2.268, 3.312, 21.182], [-2.108, 3.309, 21.188], [0.084, 1.779, 22.826], [0.079, 7.925, 22.823], [0.081, 4.854, 22.824], [0.078, 11.012, 22.816], [2.271, 3.307, 24.463], [-2.11, 3.305, 24.454], [-2.099, 6.403, 24.476], [2.258, 6.402, 24.481]]}, "structure_relaxed_in_r2scan": {"lattice_angstrom": [[4.358, 6.152, 0.0], [-4.358, 6.152, 0.0], [-4.279, 0.063, 43.463]], "species": ["In", "In", "Sc", "Sc", "In", "In", "In", "In", "Ga", "Sc", "In", "Sc", "Sc", "Sc", "Sb", "Sb", "Ga", "Sb", "Sb", "Al", "Al", "Ga", "Ga", "Sb", "Sb", "Sb", "Al", "Sb", "Al", "Ga", "Sb", "Ga", "Sb", "Sb", "Al", "Sb", "Al", "Ga", "Sb", "Ga", "Sb", "Sb", "Al", "Sb", "Al", "Ga", "Sb", "Ga", "Sb", "Al", "Sb", "Al", "Sb", "Sb", "Ga", "Sb", "Ga", "Al", "Sb", "Al", "Sb", "Ga", "Sb", "Sb", "Sc", "Sc", "In", "Sc", "In", "In", "In", "In", "In", "Sc", "Sc", "In", "In", "In", "In", "In", "In", "Sc", "Sc", "In", "In", "In", "In", "In", "In"], "cartesian_positions_angstrom": [[0.001, 7.851, -17.368], [0.004, 1.712, -17.336], [0.001, 10.945, -17.466], [0.002, 4.79, -17.481], [-2.18, 3.267, -15.695], [2.182, 3.27, -15.694], [2.15, 6.259, -15.648], [-2.149, 6.26, -15.649], [0.003, 10.936, -14.454], [0.0, 7.983, -14.177], [-0.002, 4.633, -14.147], [0.001, 1.544, -14.135], [-2.505, 4.685, -12.45], [2.505, 4.681, -12.456], [2.238, 7.803, -12.036], [-2.238, 7.804, -12.035], [0.001, 6.245, -11.872], [0.0, 10.832, -9.973], [0.001, 4.591, -9.787], [2.112, 9.151, -9.759], [-2.111, 9.15, -9.759], [0.001, 12.25, -7.687], [0.001, 6.148, -7.614], [2.192, 7.651, -7.59], [-2.19, 7.651, -7.59], [0.0, 10.772, -5.448], [2.179, 3.076, -5.448], [0.0, 4.62, -5.448], [-2.179, 3.076, -5.448], [4.358, 6.152, -3.269], [-2.179, 7.684, -3.269], [0.0, 6.152, -3.269], [2.179, 7.684, -3.269], [0.0, 10.772, -1.09], [2.179, 3.076, -1.09], [0.0, 4.62, -1.09], [-2.179, 3.076, -1.09], [4.358, 6.152, 1.09], [-2.179, 7.684, 1.09], [0.0, 6.152, 1.09], [2.179, 7.684, 1.09], [0.0, 10.772, 3.269], [2.179, 3.076, 3.269], [0.0, 4.62, 3.269], [-2.179, 3.076, 3.269], [4.358, 6.152, 5.448], [-2.179, 7.684, 5.448], [0.0, 6.152, 5.448], [2.179, 7.684, 5.448], [2.182, 9.226, 7.614], [0.001, 10.771, 7.617], [-2.189, 9.231, 7.627], [-0.009, 4.631, 7.641], [2.148, 7.619, 9.736], [-4.333, 6.169, 9.784], [-2.177, 7.716, 9.81], [-0.055, 6.105, 9.878], [-2.057, 3.032, 11.847], [0.015, 10.726, 11.928], [2.089, 3.075, 12.02], [-0.003, 4.734, 12.145], [4.259, 6.271, 13.978], [2.139, 7.849, 14.164], [-2.125, 7.709, 14.179], [-1.968, 4.72, 14.4], [0.02, 7.881, 16.244], [0.257, 4.85, 16.307], [0.096, 1.808, 16.33], [0.002, 10.931, 16.338], [-2.085, 3.363, 17.83], [-2.092, 6.325, 17.845], [2.258, 6.394, 17.86], [2.26, 3.324, 17.892], [0.085, 11.028, 19.628], [0.073, 4.858, 19.648], [0.091, 7.944, 19.512], [0.075, 1.784, 19.54], [2.26, 6.42, 21.169], [-2.101, 6.416, 21.17], [2.258, 3.307, 21.166], [-2.095, 3.304, 21.182], [0.086, 1.783, 22.843], [0.08, 7.934, 22.824], [0.081, 4.858, 22.795], [0.081, 11.017, 22.788], [2.258, 3.306, 24.456], [-2.096, 3.305, 24.446], [-2.094, 6.404, 24.451], [2.259, 6.402, 24.458]]}}, {"contact_face": "(100)", "contact_strains_percent": [3.0, -3.1], "area_angstrom2": 80.4, "formula": "Al18Ga20In40Sb39Sc18", "electron_barrier_eV": 0.23, "hole_barrier_eV": 0.62, "interface_energy_J_per_m2": 0.36, "k_mesh": [4, 2, 1], "largest_force_eV_per_angstrom": 0.086, "relaxation_settled": true, "thickest_mixed_layer_angstrom": 2.8, "contact_atoms": 58, "contact_atoms_over_3.6_angstrom_from_the_semiconductors": 36, "structure_from_the_learned_potential": {"lattice_angstrom": [[0.0, 6.152, 0.0], [-13.075, 0.0, 0.0], [5.076, 2.996, 44.316]], "species": ["In", "In", "In", "In", "In", "In", "In", "In", "Ga", "Sc", "Sc", "Sc", "In", "Sc", "In", "In", "Ga", "Ga", "Sb", "Sb", "In", "Sb", "Sc", "Sb", "Sb", "Al", "Al", "Al", "Sb", "Ga", "Sb", "Sb", "Ga", "Sb", "Ga", "Sb", "Al", "Sb", "Al", "Sb", "Al", "Ga", "Sb", "Ga", "Sb", "Ga", "Sb", "Sb", "Al", "Sb", "Al", "Sb", "Al", "Ga", "Sb", "Ga", "Sb", "Ga", "Sb", "Sb", "Al", "Sb", "Al", "Sb", "Al", "Ga", "Sb", "Ga", "Sb", "Ga", "Sb", "Al", "Sb", "Al", "Sb", "Al", "Sb", "Ga", "Sb", "Sb", "Ga", "Ga", "Sb", "Al", "Al", "Sb", "Sb", "Al", "Sb", "Sc", "Sb", "Sb", "Ga", "Sb", "Ga", "In", "In", "Sc", "In", "In", "Sc", "Sc", "Sc", "In", "In", "In", "In", "In", "In", "In", "In", "Sc", "Sc", "Sc", "Sc", "In", "In", "In", "In", "In", "In", "In", "In", "In", "In", "In", "In", "Sc", "Sc", "Sc", "Sc", "In", "In", "In", "In"], "cartesian_positions_angstrom": [[-8.754, 5.386, -16.753], [-12.01, 5.408, -16.647], [-5.533, 2.449, -16.648], [-8.777, 2.403, -16.654], [-5.52, 5.513, -16.634], [-2.296, 5.51, -16.582], [-2.299, 2.411, -16.584], [-11.975, 2.378, -16.54], [-7.256, 0.858, -14.704], [-10.225, 0.675, -14.585], [-0.6, 3.912, -14.491], [-7.152, 3.939, -14.432], [-0.591, 0.807, -14.384], [-4.127, 1.027, -14.347], [-3.891, 4.094, -14.262], [-10.379, 3.768, -13.998], [-12.318, 5.364, -12.476], [-5.519, 5.411, -12.39], [-2.161, 2.253, -12.342], [-6.216, 1.985, -12.274], [-8.364, 5.878, -12.22], [-10.837, 1.476, -11.959], [-2.178, 5.368, -11.914], [-4.368, 4.763, -9.877], [-0.007, 4.692, -9.84], [-6.449, 3.044, -9.81], [-2.2, 3.095, -9.783], [-10.933, 3.04, -9.787], [-8.696, 4.503, -9.753], [-8.71, 6.123, -7.639], [-2.179, 1.535, -7.638], [-6.536, 1.526, -7.637], [-13.059, 6.166, -7.614], [-10.885, 1.523, -7.615], [-4.37, 6.176, -7.604], [-8.716, 4.62, -5.448], [-10.896, 3.076, -5.448], [-4.358, 4.62, -5.448], [-6.537, 3.076, -5.448], [0.0, 4.62, -5.448], [-2.179, 3.076, -5.448], [-8.716, 0.0, -3.269], [-10.896, 1.532, -3.269], [-4.358, 0.0, -3.269], [-6.537, 1.532, -3.269], [0.0, 0.0, -3.269], [-2.179, 1.532, -3.269], [-8.716, 4.62, -1.09], [-10.896, 3.076, -1.09], [-4.358, 4.62, -1.09], [-6.537, 3.076, -1.09], [0.0, 4.62, -1.09], [-2.179, 3.076, -1.09], [-8.716, 0.0, 1.09], [-10.896, 1.532, 1.09], [-4.358, 0.0, 1.09], [-6.537, 1.532, 1.09], [0.0, 0.0, 1.09], [-2.179, 1.532, 1.09], [-8.716, 4.62, 3.269], [-10.896, 3.076, 3.269], [-4.358, 4.62, 3.269], [-6.537, 3.076, 3.269], [0.0, 4.62, 3.269], [-2.179, 3.076, 3.269], [-8.716, 0.0, 5.448], [-10.896, 1.532, 5.448], [-4.358, 0.0, 5.448], [-6.537, 1.532, 5.448], [0.0, 0.0, 5.448], [-2.179, 1.532, 5.448], [-2.161, 3.094, 7.595], [-8.74, 4.59, 7.604], [-6.547, 3.083, 7.607], [-4.358, 4.596, 7.616], [-10.915, 3.047, 7.65], [-13.06, 4.627, 7.658], [-8.738, 6.128, 9.755], [-2.177, 1.514, 9.747], [-6.541, 1.477, 9.745], [-4.339, 6.14, 9.777], [-13.07, 6.145, 9.867], [-10.888, 1.541, 9.884], [-6.643, 3.093, 11.826], [-2.22, 3.006, 11.922], [-4.39, 4.621, 11.979], [-8.73, 4.792, 12.032], [-10.82, 3.132, 12.041], [-0.024, 4.551, 12.049], [-6.646, 5.347, 13.956], [-2.205, 1.332, 14.028], [-6.645, 2.207, 14.398], [-0.344, 5.463, 14.537], [-10.527, 2.363, 14.579], [-3.842, 5.331, 14.636], [-8.643, 4.139, 16.084], [-2.08, 3.595, 16.121], [-8.614, 0.956, 16.399], [-11.918, 0.742, 16.445], [-5.266, 0.738, 16.521], [-12.009, 3.908, 16.595], [-5.299, 3.862, 16.602], [-2.002, 0.543, 16.698], [-10.212, 5.455, 18.608], [-7.055, 2.403, 18.636], [-3.654, 2.303, 18.685], [-10.21, 2.396, 18.662], [-0.438, 2.274, 18.697], [-7.016, 5.455, 18.686], [-3.694, 5.323, 18.814], [-0.45, 5.306, 18.847], [-11.823, 3.842, 20.949], [-8.617, 0.803, 20.932], [-5.374, 3.827, 20.941], [-2.069, 0.783, 20.964], [-11.84, 0.778, 20.927], [-8.618, 3.88, 20.949], [-5.374, 0.776, 20.918], [-2.07, 3.832, 21.014], [-10.237, 5.41, 23.2], [-7.001, 2.318, 23.189], [-3.732, 5.385, 23.177], [-0.41, 2.316, 23.188], [-0.41, 5.396, 23.188], [-10.218, 2.331, 23.215], [-6.991, 5.389, 23.194], [-3.729, 2.304, 23.19], [-11.868, 3.876, 25.433], [-8.611, 0.757, 25.474], [-5.357, 3.852, 25.438], [-2.04, 0.762, 25.383], [-11.862, 0.8, 25.45], [-8.602, 3.85, 25.496], [-5.367, 0.761, 25.4], [-2.076, 3.849, 25.423]]}, "structure_relaxed_in_r2scan": {"lattice_angstrom": [[0.0, 6.152, 0.0], [-13.075, 0.0, 0.0], [5.088, 3.011, 44.253]], "species": ["In", "In", "In", "In", "In", "In", "In", "In", "Ga", "Sc", "Sc", "Sc", "In", "Sc", "In", "In", "Ga", "Ga", "Sb", "Sb", "In", "Sb", "Sc", "Sb", "Sb", "Al", "Al", "Al", "Sb", "Ga", "Sb", "Sb", "Ga", "Sb", "Ga", "Sb", "Al", "Sb", "Al", "Sb", "Al", "Ga", "Sb", "Ga", "Sb", "Ga", "Sb", "Sb", "Al", "Sb", "Al", "Sb", "Al", "Ga", "Sb", "Ga", "Sb", "Ga", "Sb", "Sb", "Al", "Sb", "Al", "Sb", "Al", "Ga", "Sb", "Ga", "Sb", "Ga", "Sb", "Al", "Sb", "Al", "Sb", "Al", "Sb", "Ga", "Sb", "Sb", "Ga", "Ga", "Sb", "Al", "Al", "Sb", "Sb", "Al", "Sb", "Sc", "Sb", "Sb", "Ga", "Sb", "Ga", "In", "In", "Sc", "In", "In", "Sc", "Sc", "Sc", "In", "In", "In", "In", "In", "In", "In", "In", "Sc", "Sc", "Sc", "Sc", "In", "In", "In", "In", "In", "In", "In", "In", "In", "In", "In", "In", "Sc", "Sc", "Sc", "Sc", "In", "In", "In", "In"], "cartesian_positions_angstrom": [[-8.753, 5.365, -16.733], [-12.014, 5.404, -16.641], [-5.567, 2.409, -16.641], [-8.783, 2.374, -16.624], [-5.517, 5.461, -16.661], [-2.305, 5.5, -16.616], [-2.34, 2.391, -16.592], [-11.968, 2.381, -16.495], [-7.25, 0.83, -14.697], [-10.206, 0.606, -14.601], [-0.646, 3.917, -14.518], [-7.19, 3.98, -14.442], [-0.598, 0.81, -14.432], [-4.149, 0.946, -14.4], [-3.869, 4.017, -14.276], [-10.384, 3.711, -13.886], [-12.332, 5.344, -12.521], [-5.545, 5.428, -12.417], [-2.122, 2.162, -12.291], [-6.166, 2.078, -12.289], [-8.331, 5.947, -12.172], [-10.799, 1.4, -11.903], [-2.189, 5.322, -11.94], [-4.344, 4.807, -9.856], [0.005, 4.682, -9.835], [-6.408, 3.08, -9.813], [-2.197, 3.103, -9.772], [-10.921, 3.035, -9.79], [-8.684, 4.505, -9.748], [-8.704, 6.122, -7.643], [-2.171, 1.54, -7.628], [-6.532, 1.532, -7.64], [-13.062, 6.163, -7.616], [-10.884, 1.512, -7.612], [-4.36, 6.192, -7.592], [-8.716, 4.62, -5.448], [-10.896, 3.076, -5.448], [-4.358, 4.62, -5.448], [-6.537, 3.076, -5.448], [0.0, 4.62, -5.448], [-2.179, 3.076, -5.448], [-8.716, 0.0, -3.269], [-10.896, 1.532, -3.269], [-4.358, 0.0, -3.269], [-6.537, 1.532, -3.269], [0.0, 0.0, -3.269], [-2.179, 1.532, -3.269], [-8.716, 4.62, -1.09], [-10.896, 3.076, -1.09], [-4.358, 4.62, -1.09], [-6.537, 3.076, -1.09], [0.0, 4.62, -1.09], [-2.179, 3.076, -1.09], [-8.716, 0.0, 1.09], [-10.896, 1.532, 1.09], [-4.358, 0.0, 1.09], [-6.537, 1.532, 1.09], [0.0, 0.0, 1.09], [-2.179, 1.532, 1.09], [-8.716, 4.62, 3.269], [-10.896, 3.076, 3.269], [-4.358, 4.62, 3.269], [-6.537, 3.076, 3.269], [0.0, 4.62, 3.269], [-2.179, 3.076, 3.269], [-8.716, 0.0, 5.448], [-10.896, 1.532, 5.448], [-4.358, 0.0, 5.448], [-6.537, 1.532, 5.448], [0.0, 0.0, 5.448], [-2.179, 1.532, 5.448], [-2.167, 3.089, 7.616], [-8.736, 4.609, 7.607], [-6.542, 3.091, 7.614], [-4.358, 4.615, 7.622], [-10.914, 3.06, 7.654], [-13.067, 4.638, 7.649], [-8.731, 6.152, 9.762], [-2.174, 1.513, 9.768], [-6.54, 1.509, 9.765], [-4.343, 6.159, 9.791], [-13.067, 6.145, 9.865], [-10.892, 1.546, 9.872], [-6.659, 3.152, 11.83], [-2.213, 2.991, 11.964], [-4.382, 4.621, 11.981], [-8.748, 4.828, 12.025], [-10.81, 3.126, 12.051], [-0.02, 4.54, 12.018], [-6.681, 5.39, 14.012], [-2.098, 1.246, 14.015], [-6.57, 2.222, 14.373], [-0.226, 5.369, 14.564], [-10.531, 2.324, 14.593], [-3.856, 5.358, 14.642], [-8.689, 4.179, 16.037], [-2.066, 3.573, 16.034], [-8.553, 0.97, 16.451], [-11.894, 0.704, 16.491], [-5.308, 0.723, 16.579], [-12.034, 3.869, 16.636], [-5.248, 3.874, 16.63], [-2.068, 0.533, 16.757], [-10.194, 5.416, 18.623], [-7.035, 2.396, 18.661], [-3.664, 2.312, 18.684], [-10.201, 2.368, 18.658], [-0.447, 2.261, 18.695], [-7.022, 5.419, 18.706], [-3.707, 5.324, 18.829], [-0.454, 5.3, 18.818], [-11.818, 3.847, 20.928], [-8.621, 0.803, 20.915], [-5.39, 3.844, 20.959], [-2.075, 0.772, 20.931], [-11.833, 0.778, 20.883], [-8.607, 3.881, 20.93], [-5.373, 0.785, 20.88], [-2.066, 3.826, 20.987], [-10.221, 5.413, 23.172], [-7.009, 2.325, 23.17], [-3.736, 5.383, 23.16], [-0.415, 2.322, 23.148], [-0.399, 5.405, 23.156], [-10.227, 2.329, 23.174], [-6.994, 5.408, 23.178], [-3.729, 2.306, 23.158], [-11.863, 3.877, 25.379], [-8.622, 0.762, 25.45], [-5.373, 3.85, 25.419], [-2.047, 0.766, 25.331], [-11.876, 0.795, 25.414], [-8.592, 3.858, 25.478], [-5.359, 0.765, 25.378], [-2.078, 3.848, 25.394]]}}, {"contact_face": "(110)", "contact_strains_percent": [-2.9, -3.1], "area_angstrom2": 80.4, "formula": "Al18Ga21In39Sb39Sc18", "electron_barrier_eV": 0.33, "hole_barrier_eV": 0.52, "interface_energy_J_per_m2": 0.34, "rough_electron_barriers_at_the_semiconductors_upper_and_lower_faces_from_the_field_in_its_middle_eV": [0.19, 0.47], "k_mesh": [4, 4, 1], "largest_force_eV_per_angstrom": 0.049, "relaxation_settled": true, "thickest_mixed_layer_angstrom": 1.1, "contact_atoms": 57, "contact_atoms_over_3.6_angstrom_from_the_semiconductors": 37, "structure_from_the_learned_potential": {"lattice_angstrom": [[4.358, 6.152, 0.0], [-8.716, 6.152, 0.0], [2.172, 0.134, 43.769]], "species": ["In", "In", "In", "Sc", "Sc", "Sc", "In", "In", "In", "In", "In", "In", "Sc", "Sc", "Sc", "In", "In", "In", "Ga", "Sb", "Ga", "Sc", "Ga", "Sb", "Sb", "Sb", "Al", "Sb", "Sb", "Al", "Al", "Sb", "Ga", "Ga", "Ga", "Sb", "Sb", "Sb", "Al", "Sb", "Al", "Sb", "Al", "Ga", "Sb", "Ga", "Sb", "Ga", "Sb", "Sb", "Al", "Sb", "Al", "Sb", "Al", "Ga", "Sb", "Ga", "Sb", "Ga", "Sb", "Sb", "Al", "Sb", "Al", "Sb", "Al", "Ga", "Sb", "Ga", "Sb", "Ga", "Sb", "Sb", "Sb", "Al", "Al", "Al", "Sb", "Ga", "Ga", "Sb", "Sb", "Sb", "Ga", "Sb", "Al", "Sb", "Al", "Al", "Sb", "Ga", "Sb", "Ga", "Sb", "Sc", "Sc", "Sb", "Ga", "In", "In", "Sc", "Sc", "Sc", "In", "In", "In", "In", "In", "In", "In", "Sc", "Sc", "Sc", "In", "In", "In", "In", "In", "In", "In", "In", "In", "Sc", "Sc", "Sc", "In", "In", "In", "In", "In", "In", "In", "In", "In"], "cartesian_positions_angstrom": [[1.506, 5.928, -17.598], [-5.731, 7.989, -17.559], [-4.323, 3.909, -17.467], [-2.826, 9.017, -17.559], [-1.4, 4.925, -17.548], [0.113, 0.826, -17.563], [-4.994, 10.628, -16.099], [-2.076, 2.329, -16.005], [-0.639, 7.427, -15.842], [0.696, 3.354, -15.812], [-3.504, 6.436, -15.748], [-6.478, 5.444, -15.642], [-5.737, 8.152, -14.524], [1.651, 5.925, -14.408], [-4.151, 3.772, -14.271], [-2.837, 9.044, -14.262], [-1.295, 4.862, -14.059], [0.118, 0.919, -13.776], [-4.988, 10.551, -13.091], [-2.377, 2.111, -12.465], [-3.994, 6.021, -12.43], [-6.594, 4.865, -12.056], [0.151, 6.166, -12.015], [-6.378, 7.704, -11.82], [-1.983, 7.754, -11.784], [-4.35, 10.876, -9.953], [-2.21, 3.074, -9.931], [-4.383, 4.667, -9.856], [0.016, 4.618, -9.833], [-6.481, 9.288, -9.714], [-2.229, 9.257, -9.566], [-2.168, 1.567, -7.698], [-4.355, 12.308, -7.662], [0.047, 6.127, -7.639], [-4.392, 6.13, -7.635], [-6.533, 7.692, -7.602], [-2.172, 7.604, -7.537], [-4.358, 4.62, -5.448], [-2.179, 9.228, -5.448], [-4.358, 10.772, -5.448], [2.179, 3.076, -5.448], [0.0, 4.62, -5.448], [-2.179, 3.076, -5.448], [-4.358, 6.152, -3.269], [-2.179, 7.684, -3.269], [4.358, 6.152, -3.269], [-6.537, 7.684, -3.269], [0.0, 6.152, -3.269], [2.179, 7.684, -3.269], [-4.358, 4.62, -1.09], [-2.179, 9.228, -1.09], [-4.358, 10.772, -1.09], [2.179, 3.076, -1.09], [0.0, 4.62, -1.09], [-2.179, 3.076, -1.09], [-4.358, 6.152, 1.09], [-2.179, 7.684, 1.09], [4.358, 6.152, 1.09], [-6.537, 7.684, 1.09], [0.0, 6.152, 1.09], [2.179, 7.684, 1.09], [-4.358, 4.62, 3.269], [-2.179, 9.228, 3.269], [-4.358, 10.772, 3.269], [2.179, 3.076, 3.269], [0.0, 4.62, 3.269], [-2.179, 3.076, 3.269], [-4.358, 6.152, 5.448], [-2.179, 7.684, 5.448], [4.358, 6.152, 5.448], [-6.537, 7.684, 5.448], [0.0, 6.152, 5.448], [2.179, 7.684, 5.448], [-4.357, 10.763, 7.6], [0.001, 4.586, 7.611], [-2.187, 9.217, 7.607], [-6.526, 9.223, 7.616], [-2.199, 3.068, 7.633], [-4.373, 4.608, 7.669], [0.051, 6.199, 9.713], [-8.679, 6.185, 9.73], [-2.212, 7.598, 9.739], [-6.514, 7.715, 9.829], [-2.15, 1.587, 9.859], [-4.422, 6.079, 9.912], [-4.426, 10.73, 11.855], [-2.176, 9.167, 11.841], [0.0, 4.637, 11.922], [-2.282, 3.148, 12.058], [-6.658, 8.988, 12.191], [-4.482, 4.71, 12.244], [-8.216, 6.794, 13.435], [-2.317, 7.528, 14.027], [-0.043, 6.162, 14.156], [-2.278, 1.746, 14.356], [-2.756, 10.493, 14.432], [0.254, 3.103, 14.457], [-5.599, 9.656, 14.926], [-4.344, 5.455, 15.074], [-6.568, 6.955, 16.029], [-0.69, 9.067, 16.264], [3.604, 6.12, 16.383], [-2.246, 4.058, 16.54], [-3.689, 7.987, 16.571], [0.637, 5.154, 16.61], [0.09, 2.473, 17.826], [-2.847, 10.678, 17.822], [1.469, 7.645, 18.058], [-5.795, 9.644, 18.099], [-1.447, 6.636, 18.11], [-4.372, 5.534, 18.183], [-6.506, 7.117, 19.673], [-0.693, 9.166, 19.743], [0.786, 5.039, 19.746], [3.712, 6.068, 19.614], [-2.105, 4.02, 19.705], [-3.592, 8.158, 19.726], [-2.859, 10.714, 21.294], [0.054, 2.475, 21.295], [-1.402, 6.586, 21.343], [-4.309, 5.57, 21.367], [-5.762, 9.676, 21.358], [1.52, 7.615, 21.3], [3.678, 6.09, 22.928], [-2.119, 4.024, 22.971], [-3.568, 8.124, 22.968], [-6.482, 7.114, 22.962], [0.778, 5.064, 22.976], [-0.66, 9.141, 22.962], [-5.755, 9.664, 24.612], [1.511, 7.632, 24.619], [-4.289, 5.556, 24.628], [-2.846, 10.697, 24.525], [0.041, 2.492, 24.579], [-1.396, 6.579, 24.643]]}, "structure_relaxed_in_r2scan": {"lattice_angstrom": [[4.358, 6.152, 0.0], [-8.716, 6.152, 0.0], [2.159, 0.121, 43.788]], "species": ["In", "In", "In", "Sc", "Sc", "Sc", "In", "In", "In", "In", "In", "In", "Sc", "Sc", "Sc", "In", "In", "In", "Ga", "Sb", "Ga", "Sc", "Ga", "Sb", "Sb", "Sb", "Al", "Sb", "Sb", "Al", "Al", "Sb", "Ga", "Ga", "Ga", "Sb", "Sb", "Sb", "Al", "Sb", "Al", "Sb", "Al", "Ga", "Sb", "Ga", "Sb", "Ga", "Sb", "Sb", "Al", "Sb", "Al", "Sb", "Al", "Ga", "Sb", "Ga", "Sb", "Ga", "Sb", "Sb", "Al", "Sb", "Al", "Sb", "Al", "Ga", "Sb", "Ga", "Sb", "Ga", "Sb", "Sb", "Sb", "Al", "Al", "Al", "Sb", "Ga", "Ga", "Sb", "Sb", "Sb", "Ga", "Sb", "Al", "Sb", "Al", "Al", "Sb", "Ga", "Sb", "Ga", "Sb", "Sc", "Sc", "Sb", "Ga", "In", "In", "Sc", "Sc", "Sc", "In", "In", "In", "In", "In", "In", "In", "Sc", "Sc", "Sc", "In", "In", "In", "In", "In", "In", "In", "In", "In", "Sc", "Sc", "Sc", "In", "In", "In", "In", "In", "In", "In", "In", "In"], "cartesian_positions_angstrom": [[1.518, 5.938, -17.599], [-5.729, 7.986, -17.543], [-4.3, 3.93, -17.488], [-2.82, 9.031, -17.557], [-1.367, 4.928, -17.583], [0.092, 0.836, -17.533], [-4.982, 10.602, -16.102], [-2.078, 2.355, -16.022], [-0.644, 7.435, -15.871], [0.697, 3.358, -15.778], [-3.492, 6.466, -15.752], [-6.472, 5.476, -15.653], [-5.715, 8.156, -14.499], [1.657, 5.944, -14.466], [-4.128, 3.8, -14.32], [-2.808, 9.076, -14.264], [-1.296, 4.897, -14.07], [0.125, 0.921, -13.77], [-5.043, 10.574, -13.134], [-2.392, 2.128, -12.47], [-3.996, 5.958, -12.434], [-6.615, 4.869, -12.057], [0.169, 6.16, -12.041], [-6.401, 7.674, -11.784], [-2.027, 7.72, -11.789], [-4.353, 10.866, -9.935], [-2.212, 3.076, -9.921], [-4.4, 4.664, -9.828], [0.007, 4.631, -9.832], [-6.496, 9.292, -9.71], [-2.236, 9.239, -9.576], [-2.173, 1.551, -7.685], [-4.358, 12.301, -7.663], [0.038, 6.127, -7.64], [-4.402, 6.132, -7.627], [-6.546, 7.687, -7.592], [-2.18, 7.597, -7.537], [-4.358, 4.62, -5.448], [-2.179, 9.228, -5.448], [-4.358, 10.772, -5.448], [2.179, 3.076, -5.448], [0.0, 4.62, -5.448], [-2.179, 3.076, -5.448], [-4.358, 6.152, -3.269], [-2.179, 7.684, -3.269], [4.358, 6.152, -3.269], [-6.537, 7.684, -3.269], [0.0, 6.152, -3.269], [2.179, 7.684, -3.269], [-4.358, 4.62, -1.09], [-2.179, 9.228, -1.09], [-4.358, 10.772, -1.09], [2.179, 3.076, -1.09], [0.0, 4.62, -1.09], [-2.179, 3.076, -1.09], [-4.358, 6.152, 1.09], [-2.179, 7.684, 1.09], [4.358, 6.152, 1.09], [-6.537, 7.684, 1.09], [0.0, 6.152, 1.09], [2.179, 7.684, 1.09], [-4.358, 4.62, 3.269], [-2.179, 9.228, 3.269], [-4.358, 10.772, 3.269], [2.179, 3.076, 3.269], [0.0, 4.62, 3.269], [-2.179, 3.076, 3.269], [-4.358, 6.152, 5.448], [-2.179, 7.684, 5.448], [4.358, 6.152, 5.448], [-6.537, 7.684, 5.448], [0.0, 6.152, 5.448], [2.179, 7.684, 5.448], [-4.354, 10.784, 7.6], [0.013, 4.6, 7.607], [-2.176, 9.235, 7.606], [-6.514, 9.222, 7.635], [-2.192, 3.078, 7.634], [-4.362, 4.633, 7.664], [0.056, 6.216, 9.702], [-8.666, 6.193, 9.736], [-2.191, 7.628, 9.739], [-6.498, 7.715, 9.846], [-2.138, 1.584, 9.846], [-4.391, 6.096, 9.918], [-4.405, 10.706, 11.83], [-2.127, 9.204, 11.844], [0.013, 4.655, 11.885], [-2.244, 3.158, 12.039], [-6.665, 9.008, 12.197], [-4.427, 4.747, 12.257], [-8.326, 6.775, 13.395], [-2.35, 7.537, 13.982], [-0.057, 6.184, 14.117], [-2.261, 1.747, 14.33], [-2.777, 10.486, 14.471], [0.286, 3.081, 14.432], [-5.584, 9.654, 14.92], [-4.352, 5.423, 15.107], [-6.591, 6.949, 15.984], [-0.71, 9.051, 16.285], [3.576, 6.084, 16.425], [-2.26, 4.024, 16.576], [-3.691, 7.976, 16.577], [0.622, 5.142, 16.557], [0.089, 2.461, 17.814], [-2.836, 10.686, 17.814], [1.451, 7.616, 18.045], [-5.788, 9.638, 18.128], [-1.442, 6.614, 18.098], [-4.368, 5.537, 18.187], [-6.505, 7.099, 19.685], [-0.698, 9.153, 19.736], [0.764, 5.03, 19.71], [3.708, 6.084, 19.619], [-2.124, 3.999, 19.7], [-3.596, 8.147, 19.733], [-2.874, 10.707, 21.309], [0.046, 2.479, 21.315], [-1.405, 6.584, 21.341], [-4.316, 5.558, 21.361], [-5.771, 9.664, 21.344], [1.53, 7.593, 21.319], [3.673, 6.072, 22.955], [-2.127, 4.027, 22.958], [-3.571, 8.115, 22.977], [-6.489, 7.113, 22.969], [0.773, 5.048, 22.976], [-0.66, 9.146, 22.964], [-5.748, 9.642, 24.615], [1.504, 7.634, 24.614], [-4.285, 5.554, 24.631], [-2.841, 10.687, 24.554], [0.034, 2.491, 24.595], [-1.412, 6.584, 24.644]]}}], "notes_on_the_results": {"notes": ["at electron barriers under 0.15 eV the Fermi level is inside r²SCAN's own conduction band, whose electrons may hold the barrier up", "in 2 of its 3 cells the two crystals have mixed, so the interface isn't abrupt: the barrier there is that of the mixed layer found, and not of the contact's own crystal and face, and the interface energy includes the heat of that reaction, as far as this thin cell and short search let it go", "the search could add or remove atoms at the chemical potentials given, as if from a reservoir, and the interface energy includes what that gained; had the two crystals been their only source, with pure elements left over or the alloy's proportions shifted, the same cells would give 0.70 J/m², or less if those elements reacted in turn"]}, "run_times": ["structure search with the learned potential PET-MAD, 3 runs (89 to 135 atoms): 392 to 572 s each on 16 vCPUs (AMD EPYC, Intel Xeon).", "r²SCAN relaxation in our DFT code, 3 runs (89 to 135 atoms): 110 to 269 s each on 16 vCPUs (AMD EPYC, Intel Xeon).", "r²SCAN single point in our DFT code (89 atoms): 258 s on 16 vCPUs (AMD EPYC).", "r²SCAN single point in our DFT code (135 atoms): 199 s on 16 vCPUs (Intel Xeon).", "r²SCAN single point in our DFT code (135 atoms): 157 s on 60 vCPUs (Intel Xeon)."]}